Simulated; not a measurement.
{"formula": "Hf5ZnSb3", "space_group": "P6_3/mcm", "property": "phonon-limited electrical resistivity", "method": {"name": "Harmonic phonons and their coupling to the electrons by linear response in r²SCAN, without spin–orbit coupling, and then the Boltzmann equation, whose result our own script scales to the converged plasma energy", "program": "dft", "known_error": "In our tests it gave 0.35 to 1.6 times the measured resistivities of 37 compounds, and typically 0.85 times."}, "notes": ["The mesh of phonons stands for a supercell 11 Å wide. The electrons' smearing of 0.4 eV, with which the phonons were calculated, can hide a weak charge-density wave. For the sums over the Fermi surface, the phonons and their coupling were interpolated onto a much denser mesh.", "The resistivity that is given without an axis is the inverse of the conductivity's mean over directions, the mean free path is a mean too, and the plasma energy a root mean square.", "The mean free path isn't scaled to the converged plasma energy, and its convergence with the mesh for the Fermi surface wasn't checked. With an eighth of the points on the mesh for the Fermi surface, the resistivity comes out within 1%, and the wire's differs by under 1%. The full mesh's density of states is within 3% of the converged one. The phonons' own mesh wasn't refined.", "In our tests on 20 superconductors, λ in r²SCAN was typically 1.5 times the value inferred from experiment."], "structure": {"cell": {"a": 8.557, "c": 5.748}, "sites": [["Hf", "4d", "1/3", "2/3", 0], ["Hf", "6g", 0.2679, 0, 0.25], ["Zn", "2b", 0, 0, 0], ["Sb", "6g", 0.6137, 0, 0.25]], "relaxed_in": "r²SCAN", "starting_structure": "a calculated one from the Materials Project"}, "values": {"resistivity_300K_microohm_cm": 50, "resistivity_by_axis_300K_microohm_cm": {"a": 56, "c": 41}, "resistivity_rise_300K_percent_per_K": 0.35, "resistivity_77K_microohm_cm": 9.5, "resistivity_of_8nm_wire_along_best_of_three_axes_300K_microohm_cm": 61, "current_weighted_mean_free_path_300K_nm": 5.7, "drude_lifetime_300K_fs": 13, "electronic_thermal_conductivity_by_wiedemann_franz_300K_W_per_m_K": 15, "plasma_energy_eV": 2.7, "plasma_energy_by_axis_eV": {"a": 2.6, "c": 2.9}, "root_mean_square_fermi_speed_1e6_m_per_s": 0.38, "states_of_both_spins_at_fermi_level_per_eV_per_atom": 0.41, "electron_phonon_coupling_lambda": 0.32, "transport_electron_phonon_coupling": 0.33, "phonon_energy_below_which_half_of_the_transport_coupling_lies_meV": 12, "phonon_energy_below_which_half_of_the_resistivity_at_77K_lies_meV": 11}, "ground_state": {"method": "r²SCAN", "program": "dft", "energy_above_hull_meV_per_atom": 0, "magnetic_order": "none"}, "notes_on_the_results": {"notes": ["In μΩ cm, the resistivity is 1207 times the transport coupling, λ_tr, over the square of the plasma energy in eV, times 0.98 for how fully 300 K excites the phonons, and times 0.97 for the rest: the current favours the states that scatter least, and the bands change within kT of the Fermi level. The rise with temperature and the value at 77 K are by Ziman's formula, which at 77 K lay 10 to 80% above the full Boltzmann equation in our tests.", "The wire is a square one along c, the best of three directions at right angles, whose walls scatter every electron diffusely. Wires in other directions may differ: in our two tests on cubic metals, they gave up to 7% more in NiAl, and about twice as much in ReO₃."]}, "run_times": {"this_property": ["r²SCAN single point, 2 runs (18 atoms): 22 s (36 k-points) and 27 s (324 k-points) on 4 vCPUs.", "r²SCAN relaxation (18 atoms, 175 k-points, 2 steps): 22 s on 4 vCPUs (AMD EPYC).", "r²SCAN DFPT electron–phonon coupling with its ground state, Boltzmann resistivity and Eliashberg equations (18 atoms, 6×6×6 k-mesh, 2×2×2 q-mesh, 14×14×14 fine k- and q-mesh): 54 min on 60 vCPUs (Intel Xeon).", "Together these used 54 vCPU-hours."]}}